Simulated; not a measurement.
{"title": "The resistivity that dilute Pd adds to Ag", "method": "Plane-wave PAW DFT in our DFT code, at 570 eV with a Fermi–Dirac smearing of 0.1 eV. In a small cell of 64 sites, r²SCAN relaxed each defect from one or more shaken starts with no symmetry, and the lowest end was searched for lower electronic and magnetic states in each functional but LAK, which is run without spin, and only where r²SCAN finds no moment. A moment that gains under 0.01 eV is dropped. That form, and up to two within 0.2 eV of it, were then relaxed with their symmetry held in a large cell of 216 sites at the crystal's own lattice, which chose between them. The resistivity is that of a lone defect in the infinite metal, to all orders in the large cell's self-consistent potential (on 4×4×4 k-points), and is averaged over its equivalent sites and orientations. One at.% is one defect for each 100 of the crystal's atoms. PBEsol, RPBE and LAK take the same structure, scaled to their own volume of the crystal. It's the cold, dilute limit, with no phonons, clusters or Kondo effect, and with no spin–orbit coupling unless that is named.", "our tests": "In our r²SCAN tests on about ten symmetric defects in six good metals, a denser mesh or a smearing of 0.04 eV changed the resistivity by at most 2%, and a cell of half the size by at most 4% (or 5% for one very weak scatterer). On 28 impurities' places, about twice as many fresh starts of the same kinds found nothing lower by more than about 0.01 eV, but other kinds of start often did. The functionals' spread is no bound on the error. Where H, B, C, N, O, F, P, S, Cl or Ar stands for a host atom, it was also searched from farther off that site. That found a lower form or pair at about one site in five, as their records say. Other guests had that search only in a few roomy hosts. About 600 of the searched sites also had a wider search in VASP, which led to a still lower form or pair at about 4% of them, so some of the rest probably have one too.", "lab check": "This method passed its lab check on elemental metals. The main method differed from the measured residual resistivities of 67 solutes and vacancies, in 12 elemental metals, by 30% on average, where our limit for passing is 35%. The 6 vacancies were off by a factor of 1.6 on average (5 too high), and the 12 solutes in cobalt by a factor of 1.6 on average (11 too low). The worst was a magnetic solute, too low by a factor of 4.9 in r²SCAN, but within a quarter in three other functionals. The main method differed from 6 less certain values, among them Ru's only two, by a factor of 2.3 on average. We found no measurement for Rh, Ir or a compound.", "host": {"formula": "Ag", "structure": "fcc", "space group": "Fm-3m (225)", "a, b and c in r²SCAN, Å": [4.105, 4.105, 4.105]}, "defects": [{"defect": "Pd on the Ag site", "the added resistivity in the dilute limit, in µΩ·cm per at.%, as a mean over directions": {"r²SCAN": 0.401, "PBEsol": 0.442, "RPBE": 0.416, "LAK": 0.357}, "the methods' range, as % of their mean": 21, "that resistivity from the small cell, in r²SCAN": {"relaxed": 0.374, "with the host's atoms left on their sites": 0.406}, "the relaxed defect, in r²SCAN": {"nearest atoms' distances from it, Å (and those of their sites in the perfect crystal)": ["12 Ag at 2.88 (2.90)"], "largest move of a host atom, Å": 0.02, "swelling of the crystal at a fixed number of sites, Å³, from the stress": -3.0, "Bader charge, e": -0.25}, "search": {"starts": 1}}], "series": ["The resistivity of Pd in place of an atom in conductors for wiring", "The resistivity of foreign atoms on the Ag site of Ag"], "structures, in r²SCAN": {"crystal": {"primitive vectors, Å": [[0.0, 2.0523, 2.0523], [2.0523, 0.0, 2.0523], [2.0523, 2.0523, 0.0]], "atoms, Å": ["Ag 0 0 0"], "supercell, in primitive vectors": [[6, 0, 0], [0, 6, 0], [0, 0, 6]]}, "Pd on the Ag site": {"place in the crystal, Å": [0.0, 0.0, 0.0], "nearest atoms, from there": ["Pd 0 0 0", "Ag 2.037 2.037 0", "Ag -2.037 -2.037 0", "Ag 2.037 0 2.037", "Ag 0 -2.037 2.037", "Ag -2.037 0 -2.037", "Ag 0 2.037 -2.037", "Ag 0 2.037 2.037", "Ag -2.037 0 2.037", "Ag -2.037 2.037 0", "Ag 0 -2.037 -2.037", "Ag 2.037 0 -2.037", "Ag 2.037 -2.037 0", "Ag 0 0 4.107", "Ag 0 4.107 0", "Ag -4.107 0 0", "Ag 4.107 0 0", "Ag 0 -4.107 0", "Ag 0 0 -4.107"]}}, "run_times": ["r²SCAN relaxation of the perfect crystal in our DFT code (1 atoms): 7 s on 8 vCPUs (AMD EPYC).", "r²SCAN relaxations from several starts, without symmetry, in our DFT code (64 atoms): 740 s on 16 vCPUs (Intel Xeon).", "r²SCAN search for lower electronic states in our DFT code (64 atoms): 336 s on 16 vCPUs (Intel Xeon).", "PBEsol stresses of the perfect crystal, for its volume, in our DFT code (1 atoms): 8 s on 8 vCPUs (AMD EPYC).", "PBEsol search for lower electronic states in our DFT code (64 atoms): 216 s on 16 vCPUs (AMD EPYC 9755).", "RPBE stresses of the perfect crystal, for its volume, in our DFT code (1 atoms): 8 s on 8 vCPUs (AMD EPYC).", "RPBE search for lower electronic states in our DFT code (64 atoms): 350 s on 16 vCPUs (Intel Xeon Platinum 8375C).", "r²SCAN relaxation in our DFT code (216 atoms): 235 s on 16 vCPUs (AMD EPYC 9755).", "r²SCAN residual resistivity in our DFT code, in which at least one calculation stopped for want of memory: 980 s on 16 vCPUs (AMD EPYC 9755).", "r²SCAN residual resistivity in our DFT code (216 atoms): 25 s on one H100.", "PBEsol residual resistivity in our DFT code, in which at least one calculation stopped for want of memory: 269 s on 16 vCPUs (AMD EPYC 9R45).", "PBEsol residual resistivity in our DFT code (216 atoms): 25 s on one H100.", "RPBE residual resistivity in our DFT code, in which at least one calculation stopped for want of memory: 320 s on 16 vCPUs (Intel Xeon 6975P-C).", "RPBE residual resistivity in our DFT code (216 atoms): 27 s on one H100.", "LAK stresses of the perfect crystal, for its volume, in our DFT code (1 atoms): 7 s on 8 vCPUs (AMD EPYC).", "LAK residual resistivity in our DFT code, in which at least one calculation stopped for want of memory: 420 s on 16 vCPUs (AMD EPYC 9755).", "LAK residual resistivity in our DFT code (216 atoms): 42 s on one H100.", "r²SCAN residual resistivity in our DFT code, 2 runs (64 atoms): 58 to 74 s each on 16 vCPUs (AMD EPYC 9755, Intel Xeon 6975P-C).", "r²SCAN single point on the perfect supercell in our DFT code, 2 runs (64 to 216 atoms): 25 to 53 s each on 16 vCPUs (AMD EPYC, Intel Xeon).", "PBEsol single point on the perfect supercell in our DFT code (216 atoms): 50 s on 16 vCPUs (AMD EPYC).", "RPBE single point on the perfect supercell in our DFT code (216 atoms): 50 s on 16 vCPUs (AMD EPYC).", "r²SCAN stresses of the perfect crystal, for its volume, in our DFT code (1 atoms): 6 s on 8 vCPUs (AMD EPYC)."]}